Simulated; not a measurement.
{"formula": "SrAuIn5", "space_group": "P4/mmm", "property": "relaxed structure and formation energy", "method": {"name": "r²SCAN", "program": "dft", "known_error": "On alloys and other crystals with few anions or none in our tests, it missed measured formation enthalpies by 0.05 eV per atom and volumes by 1.5% on average. Its competing phases and elements may have used any of our builds. Put on one zero, their energies agreed within 0.13 meV per atom in nine of ten, but about one magnetic run in fifty ended in another state."}, "notes": ["A learned potential took the relaxation's first steps, and DFT finished it. No distortion of lower symmetry was looked for, except any that an order of spins or orbitals brings, so the crystal may be unstable against one.", "The values with spin–orbit coupling rest on a further run, with no atom moved. All the others leave it out.", "The hull is built from a list of measured and predicted phases of these elements, in the same method. Most of those were relaxed by a learned potential and then loosely by DFT, which in a few left the potential's cell as it was.", "In our tests the cohesive energies of 22 transition metals missed by 0.4 eV per atom on average, and a compound carries its elements' errors in proportion.", "The states at the Fermi level are averaged over about 0.1 eV.", "A label such as In1 counts that element's sites, in the structure's order.", "The formation energy is relative to fcc Sr (ferromagnetic in r²SCAN, unlike the real metal; the moments lower that metal by about 8 meV per Sr atom), fcc Au and tetragonal In.", "Our list of phases has no other structure of this formula, so none was compared."], "structure": {"cell": {"a": 4.864, "c": 7.705}, "sites": [["Sr", "1a", 0, 0, 0], ["Au", "1b", 0, 0, 0.5], ["In", "1c", 0.5, 0.5, 0], ["In", "4i", 0, 0.5, 0.2981]], "relaxed_in": "r²SCAN", "before_relaxation": {"source": "a calculated one from the Alexandria database", "space_group": "P4/mmm", "cell": {"a": 4.961, "c": 7.637}, "sites": [["Sr", "1a", 0, 0, 0], ["Au", "1b", 0, 0, 0.5], ["In", "1c", 0.5, 0.5, 0], ["In", "4i", 0, 0.5, 0.2958]]}}, "values": {"formation_energy_eV_per_atom": -0.346, "energy_above_hull_meV_per_atom": 74, "cohesive_energy_eV_per_atom": 2.8, "band_gap_eV": 0.0, "states_at_fermi_level_per_eV_per_atom": 0.42, "unenhanced_sommerfeld_coefficient_mJ_per_K2_per_mol_of_atoms": 0.99, "density_g_per_cm3": 7.82, "volume_Å3_per_atom": 26.04, "magnetic_order": "none", "formation_energy_with_spin_orbit_eV_per_atom": -0.354, "band_gap_with_spin_orbit_eV": 0.0, "states_at_fermi_level_with_spin_orbit_per_eV_per_atom": 0.42, "dimensions_of_bonding": 3, "is_polar": false, "nearest_neighbours_Å": {"Au–In": 2.89, "In–In": 3.11, "Sr–In": 3.35}, "neighbours": {"Sr": "12 In (8 at 3.35 and 4 at 3.44 Å)", "Au": "8 In at 2.89 Å [cube]", "In1": "8 In at 3.35 Å and 4 Sr at 3.44 Å [cuboctahedron]", "In2": "2 Au at 2.89 Å, 7 In (1 at 3.11, 2 at 3.35 and 4 at 3.44 Å) and 2 Sr at 3.35 Å"}, "shortest_distances_of_other_pairs_Å": {"Sr–Au": 3.85}, "lowest_mixture_of_other_formulas": [{"formula": "Sr2AuIn7", "space_group": "P4mm", "share_of_atoms": 0.571, "formation_energy_eV_per_atom": -0.49, "structure_is_by_analogy": true}, {"formula": "AuIn2", "space_group": "Fm-3m", "share_of_atoms": 0.214, "formation_energy_eV_per_atom": -0.312, "structure_is_from": "the Materials Project"}, {"formula": "Sr2AuIn12", "space_group": "P4/nbm", "share_of_atoms": 0.214, "formation_energy_eV_per_atom": -0.34, "structure_is_from": "Alexandria"}], "energy_above_that_mixture_meV_per_atom": 74}, "notes_on_the_results": {"notes": ["No moments survive from a start with parallel spins."]}, "run_times": {"relaxation_and_ground_state": ["The learned potential PET-MAD, first guess at the structure, which DFT may not use (7 atoms): 14 s on 4 vCPUs (AMD EPYC).", "r²SCAN single point, 4 runs (7 atoms): from 6 s (75 k-points, spin-polarised) to 11 s (490 k-points) on 4 vCPUs (AMD EPYC), summing to 32 s.", "r²SCAN relaxation (7 atoms, 216 k-points, 4 steps): 9 s on 4 vCPUs (AMD EPYC).", "r²SCAN single point with band energies (7 atoms, 256 k-points, bands at 144 k-points): 14 s on 4 vCPUs (AMD EPYC).", "r²SCAN single point with density of states (7 atoms, 108 k-points, 864-point k-mesh for the density of states): 11 s on 4 vCPUs (AMD EPYC).", "r²SCAN+SOC single point with density of states (7 atoms, 108 k-points, 864-point k-mesh for the density of states): 14 s on 16 vCPUs (AMD EPYC).", "Together these used 9.1 vCPU-minutes."]}}